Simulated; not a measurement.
{"formula": "ZrNb5", "space_group": "Cmmm", "property": "relaxed structure and formation energy", "method": {"name": "r²SCAN", "program": "dft", "known_error": "On alloys and other crystals with few anions or none in our tests, it missed measured formation enthalpies by 0.05 eV per atom and volumes by 1.5% on average. Its competing phases and elements may have used one too. Put on one zero, their energies agreed within 0.13 meV per atom in nine of ten, but about one magnetic run in fifty ended in another state."}, "notes": ["A learned potential took the relaxation's first steps, and DFT finished it. No distortion of lower symmetry was looked for, except any that an order of spins or orbitals brings, so the crystal may be unstable against one.", "The hull is built from a list of measured and predicted phases of these elements, in the same method. Most of those were relaxed by a learned potential and then loosely by DFT, which in a few left the potential's cell as it was.", "In our tests the cohesive energies of 22 transition metals missed by 0.4 eV per atom on average, and a compound carries its elements' errors in proportion.", "The states at the Fermi level are averaged over about 0.1 eV.", "A label such as Nb1 counts that element's sites, in the structure's order.", "The formation energy is relative to ω-Zr (lower in r²SCAN than its usual form) and bcc Nb.", "Our list of phases has no other structure of this formula, so none was compared."], "structure": {"cell": {"a": 4.725, "b": 10.081, "c": 4.722}, "sites": [["Zr", "2a", 0, 0, 0], ["Nb", "2c", 0.5, 0, 0.5], ["Nb", "4i", 0, 0.327, 0], ["Nb", "4j", 0, 0.1745, 0.5]], "relaxed_in": "r²SCAN", "before_relaxation": {"source": "a calculated one from the Alexandria database", "space_group": "Cmmm", "cell": {"a": 4.754, "b": 10.093, "c": 4.731}, "sites": [["Zr", "2a", 0, 0, 0], ["Nb", "2c", 0.5, 0, 0.5], ["Nb", "4i", 0, 0.3271, 0], ["Nb", "4j", 0, 0.1741, 0.5]]}}, "values": {"formation_energy_eV_per_atom": 0.054, "energy_above_hull_meV_per_atom": 54, "cohesive_energy_eV_per_atom": 6.25, "band_gap_eV": 0.0, "states_at_fermi_level_per_eV_per_atom": 1.52, "unenhanced_sommerfeld_coefficient_mJ_per_K2_per_mol_of_atoms": 3.58, "density_g_per_cm3": 8.21, "volume_Å3_per_atom": 18.74, "magnetic_order": "none", "dimensions_of_bonding": 3, "is_polar": false, "nearest_neighbours_Å": {"Nb–Nb": 2.81, "Zr–Nb": 2.94}, "neighbours": {"Zr": "14 Nb (8 at 2.94, 2 at 3.30 and 4 at 3.34 Å)", "Nb1": "10 Nb (4 at 2.94, 4 at 2.95 and 2 at 3.28 Å) and 4 Zr at 3.34 Å", "Nb2": "11 Nb (6 at 2.82 to 2.94 and 5 at 3.34 to 3.49 Å) and 3 Zr (2 at 2.94 and 1 at 3.30 Å)", "Nb3": "12 Nb at 2.81 to 3.52 Å and 2 Zr at 2.94 Å"}, "lowest_mixture_of_other_formulas": [{"formula": "Nb", "share_of_atoms": 0.833}, {"formula": "Zr", "share_of_atoms": 0.167}], "energy_above_that_mixture_meV_per_atom": 54}, "notes_on_the_results": {"notes": ["The relaxed crystal is itself among the listed phases, one from Alexandria.", "No lower state came from starting with parallel or opposed spins."]}, "run_times": {"relaxation_and_ground_state": ["The learned potential PET-MAD, first guess at the structure, which DFT may not use (6 atoms): 9 s on 4 vCPUs (Intel Xeon).", "r²SCAN single point, 13 runs (6 atoms): from 12 s (288 k-points, spin-polarised, light settings) to 28 s (864 k-points) on 4 vCPUs (AMD EPYC), summing to 3.5 min.", "r²SCAN relaxation (6 atoms, 320 k-points, 5 steps): 21 s on 4 vCPUs (AMD EPYC).", "r²SCAN single point with band energies (6 atoms, 420 k-points, bands at 324 k-points): 11 s on 16 vCPUs (AMD EPYC).", "Together these used 19 vCPU-minutes."]}}